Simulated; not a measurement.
{"formula": "Ta2Pd3Pt4", "space_group": "C2/m", "property": "plasma frequency and Fermi velocity", "method": {"name": "r²SCAN", "program": "The DFT code and BoltzTraP2 26.3.1", "known_error": "In our tests on 28 metals, its plasma frequencies missed the measured ones by 13% in the median and were mostly too high, most of all in the magnets Fe and FeSn, at 1.7 and 2.6 times the measured."}, "notes": ["BoltzTraP2 interpolated the bands from 3701 irreducible k-points. The sums over the Fermi surface are at 300 K, without spin–orbit coupling. The plasma frequency is Drude's, unscreened. All electrons are taken to have one mean free path λ, which isn't calculated. Correlations that make electrons heavier are left out."], "structure": {"cell": {"a": 8.856, "b": 3.936, "c": 8.359, "beta": 108.11}, "sites": [["Ta", "4i", 0.3308, 0, 0.7726], ["Pd", "2a", 0, 0, 0], ["Pd", "4i", 0.3313, 0, 0.4441], ["Pt", "4i", 0.0013, 0, 0.3276], ["Pt", "4i", 0.3326, 0, 0.1086]], "relaxed_in": "r²SCAN", "starting_structure": "a calculated one from the Alexandria database"}, "values": {"plasma_frequency_eV": 3.48, "rms_fermi_velocity_1e5_m_per_s": 3.86, "resistivity_times_mean_free_path_1e-16_ohm_m2": 16.6, "lowest_plasma_frequency_eV": 2.92, "highest_plasma_frequency_eV": 3.83, "resistivity_times_mean_free_path_along_best_axis_1e-16_ohm_m2": 13.6, "resistivity_times_mean_free_path_along_worst_axis_1e-16_ohm_m2": 25.6}, "ground_state": {"method": "r²SCAN", "program": "dft", "energy_above_hull_meV_per_atom": 34, "magnetic_order": "none"}, "notes_on_the_results": {"notes": ["The plasma frequency is 3.83 eV along c, 3.63 along b and 2.92 normal to the bc plane, with a root mean square of 3.48. On their own k-mesh, these sums have 0.48 states per eV and atom at the Fermi level.", "The resistivity times λ is 13.6 × 10⁻¹⁶ Ω m² at 2° from c, 14.8 along b and 25.6 at 2° from the normal to the bc plane, with a harmonic mean of 16.6."]}, "run_times": {"this_property": ["r²SCAN single point with band energies, 9 runs (9 atoms, 320 k-points): from 10 s (bands at 164 k-points) to 64 s (bands at 431 k-points) on 16 vCPUs, summing to 3.6 min.", "BoltzTraP2, band interpolation and Boltzmann transport, 3 runs (9 atoms, 5 bands): from 6 s (164 irreducible k-points) to 7 s (1,214 irreducible k-points) on 4 vCPUs (Intel Xeon), summing to 20 s.", "BoltzTraP2, band interpolation and Boltzmann transport (9 atoms, 5 bands, 3,701 irreducible k-points): 33 s on 32 vCPUs (Intel Xeon).", "Together these used 76 vCPU-minutes."]}}